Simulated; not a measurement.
{"material": "amorphous SiO₂/largely crystalline HfO₂ with an oxide layer of 75% Al and 25% Zr", "family": "dipole layers between amorphous silica and largely crystalline hafnia", "design": {"dopant": "Al", "codopant": "Zr", "share": 25}, "added_cations_1e14_per_cm2": {"Al": 5.44, "Zr": 1.81}, "method": "Learned potentials made this structure. NEP89 quenched the two films, and PET-MAD relaxed them, and then, with every mass set to 25 u, melted the middle of the stack at 5000 K, held it at 3200 K for 4.5 ps, cooled it to 1400 K in 9 ps and then to 100 K, and relaxed it. r²SCAN at 500 eV (PAW, Γ point, dipole correction) then relaxed it for up to 12 steps, towards 0.12 eV/Å. Atoms tagged 0 stayed where the potentials put them, and those tagged 2 moved as one body. The undoped stacks' and crystalline oxides' values were calculated beforehand in the DFT code, with the same PAW files. A threshold shift is the vacuum step of a blank, which is the same stack with a layer of HfO₂, less this stack's.", "check_against_measurements": "This method missed its check: for six elements, differences between mean shifts were 0.32 V off, where 0.25 was allowed and predicting no change gives 0.44. That supports a large change's direction, and not its size. The other quantities are unchecked. Measured with Al alone, in other stacks: +40 mV for each 10¹⁴/cm² (Suarez-Segovia et al., IEEE Electron Device Letters), and +0.12 V for 0.56 nm of its oxide (Zheng et al., IEEE Transactions on Electron Devices, 2022). No measured shift was compared for Zr.", "limits": "There is no silicon channel, gate metal or fixed charge, and the layer was put at the interface by hand. The potentials have no explicit long-range electrostatics. PET-MAD's energies favour large dipoles more than r²SCAN's do, so it probably exaggerates differences between layers. The slab's free faces can set its gap. The melt's height is fixed by an assumed volume for each oxide, which the added thickness mostly repeats.", "note": "This is one small glass. Its step scatters from glass to glass by 0.6 to 1.2 V, depending on the layer, so only the mean of many is a prediction. A state's shares are as the DFT code divides it among the atoms, and another division would give other shares.", "zero_of_the_shifts": "The blank only adds HfO₂ to HfO₂, which should shift nothing, yet its vacuum step lies 0.26 ± 0.05 V from that of the stack with no layer, for an unknown cause. So the zero of these shifts is unsure by about that much, and those from the blank were mostly more negative than the measured ones.", "threshold_shift_of_all_cells_V": {"mean": 0.137, "standard_error": 0.077, "cells": 126, "mean_from_the_stack_with_no_layer": 0.397}, "r2SCAN": {"vacuum_step_hafnia_less_silica_eV": -1.062, "slab_gap_eV": 2.815, "highest_filled_state_shares": {"Si": 0.0, "O": 0.95, "Hf": 0.05, "Zr": 0.0, "Al": 0.0}, "lowest_empty_state_shares": {"Si": 0.0, "O": 0.42, "Hf": 0.58, "Zr": 0.0, "Al": 0.0}, "threshold_shift_V": -0.099, "largest_force_left_eV_per_angstrom": 0.111, "dopants": {"Al": {"effective_coordination_number": 4.02, "oxygen_bond_angstrom": 1.793, "share_of_its_oxygens_on_Si": 0.37, "share_of_its_oxygens_on_Hf": 0.58}, "Zr": {"effective_coordination_number": 5.56, "oxygen_bond_angstrom": 2.124, "share_of_its_oxygens_on_Si": 0.17, "share_of_its_oxygens_on_Hf": 0.83}}, "Si_O_Si_bridges": 39, "oxygens_on_one_Si": 18, "O_O_bonds": 0}, "structure_from_the_learned_potentials": {"cell_angstrom": [10.5, 10.5, 29.0], "elements": "Si Si O O Si O Si O Si Si O O O O O O Si O O Si O O Si O O O O O Si O O O O Si O O Si Si O O Si O Si Si O O Si Si O O O O O O Si O O O O O O O Si O O Si O Si Si O O Si O O O O O O Hf O Hf O O O Hf O O O O O O O Hf O O Hf O O O Hf O Hf Hf Hf Hf O Hf O Hf Hf O Hf O O O O O Hf O O Hf Hf O O Hf Hf O O O O O O O O O Hf Hf O O O Hf O Hf Hf O Zr O O O Al O O O Al O O O Al O Al Al O O Al Zr", "tags": "010100001110000111011110010011111110011000011100010101100011100111101110222111122111211111221222111121221221211221212112212121111211122211211112111111111111111111111", "positions_angstrom": [[4.026, 0.804, 6.128], [7.655, 7.744, 13.835], [7.85, 9.579, 5.282], [7.657, 6.517, 9.877], [6.425, 9.243, 6.04], [7.815, 1.216, 8.496], [9.622, 6.257, 5.957], [5.628, 2.714, 8.775], [3.446, 10.369, 12.806], [2.61, 3.876, 11.43], [9.695, 6.228, 11.569], [0.784, 2.546, 5.437], [5.471, 4.987, 5.488], [0.204, 5.222, 5.257], [9.85, 6.064, 7.576], [5.298, 7.734, 9.26], [6.623, 1.696, 9.542], [2.494, 9.728, 9.346], [6.724, 6.075, 7.549], [6.254, 6.441, 9.068], [1.298, 4.654, 17.361], [3.327, 3.718, 9.99], [0.052, 0.173, 15.555], [9.876, 7.841, 5.61], [8.093, 5.905, 5.448], [1.98, 0.181, 12.115], [2.8, 4.302, 5.376], [1.184, 4.244, 7.45], [8.06, 6.213, 11.401], [5.698, 0.412, 9.895], [10.356, 4.442, 9.748], [1.902, 1.629, 9.63], [7.421, 4.82, 11.95], [4.639, 3.975, 9.077], [5.466, 5.184, 9.722], [3.598, 0.368, 7.661], [8.024, 10.09, 8.405], [0.441, 5.638, 10.747], [4.211, 9.384, 11.777], [4.524, 2.376, 5.972], [1.084, 0.961, 5.74], [5.212, 10.276, 5.656], [9.383, 9.387, 5.852], [9.167, 10.234, 11.249], [4.288, 3.282, 14.855], [3.745, 4.042, 12.514], [1.238, 4.073, 5.838], [2.177, 0.593, 8.45], [4.113, 4.438, 7.629], [6.589, 2.544, 13.347], [6.049, 7.687, 5.641], [1.839, 7.693, 13.163], [2.629, 0.649, 5.259], [8.362, 9.658, 9.931], [7.656, 3.236, 12.184], [6.734, 9.429, 7.642], [9.28, 9.691, 7.457], [1.032, 0.646, 7.328], [7.294, 2.474, 10.8], [1.657, 5.18, 11.665], [1.146, 6.412, 9.442], [10.432, 10.447, 5.159], [4.257, 4.004, 6.071], [9.118, 3.087, 12.828], [7.472, 7.434, 12.267], [1.275, 1.263, 11.111], [10.026, 9.064, 11.878], [0.467, 5.274, 8.47], [5.048, 2.159, 13.968], [8.152, 0.374, 12.342], [1.527, 2.694, 11.843], [6.55, 6.152, 5.955], [5.481, 9.838, 23.029], [7.947, 8.419, 21.687], [2.931, 9.962, 23.143], [6.186, 9.578, 16.873], [4.238, 10.001, 18.423], [0.19, 1.331, 21.073], [3.145, 3.355, 17.727], [10.454, 9.989, 23.186], [9.783, 1.415, 22.833], [9.382, 10.364, 18.825], [1.022, 8.354, 17.437], [9.312, 7.722, 14.116], [9.55, 4.752, 22.7], [10.214, 1.202, 14.359], [9.604, 2.74, 18.41], [0.16, 8.261, 21.102], [1.565, 2.952, 19.254], [0.205, 4.692, 20.99], [3.042, 6.619, 23.07], [7.971, 4.567, 21.516], [5.11, 1.28, 19.047], [0.546, 3.078, 22.979], [8.416, 6.445, 23.16], [6.702, 10.023, 21.46], [1.382, 6.634, 15.602], [9.168, 9.884, 16.081], [5.401, 5.129, 21.128], [2.453, 6.75, 17.571], [5.51, 1.363, 21.224], [5.402, 8.281, 18.842], [4.186, 8.301, 22.581], [1.876, 3.074, 21.454], [4.414, 9.407, 9.845], [2.699, 8.328, 21.167], [1.587, 10.025, 21.536], [7.996, 1.525, 16.032], [4.238, 1.115, 22.834], [7.745, 0.114, 17.595], [0.941, 6.526, 19.268], [9.608, 8.094, 22.738], [0.356, 6.505, 23.042], [5.276, 8.537, 20.885], [2.776, 4.866, 21.226], [9.549, 5.976, 16.286], [5.763, 1.805, 23.841], [10.481, 4.561, 18.955], [6.664, 10.116, 19.406], [8.633, 3.025, 23.542], [6.912, 6.393, 21.643], [0.412, 1.227, 18.791], [8.022, 0.935, 22.112], [4.231, 3.049, 19.263], [4.305, 5.002, 22.735], [5.464, 5.841, 15.863], [8.585, 5.024, 18.457], [3.864, 1.572, 17.12], [3.574, 8.051, 16.234], [3.462, 3.079, 22.904], [6.811, 1.87, 18.181], [7.032, 7.072, 19.712], [3.793, 5.149, 17.092], [5.534, 6.831, 23.017], [2.716, 1.21, 21.312], [1.669, 6.529, 21.472], [7.599, 0.595, 14.21], [1.346, 10.042, 19.5], [5.994, 4.358, 23.521], [6.568, 4.296, 16.317], [10.058, 7.818, 16.062], [7.136, 9.218, 14.222], [10.468, 8.557, 19.065], [6.823, 2.872, 22.602], [3.452, 9.75, 14.324], [8.146, 3.36, 16.916], [4.166, 1.356, 12.864], [6.224, 6.906, 17.384], [6.825, 6.665, 14.678], [10.362, 2.947, 14.051], [3.744, 7.262, 18.901], [9.708, 3.618, 15.578], [10.235, 0.907, 10.832], [2.753, 7.524, 14.622], [0.706, 9.347, 14.85], [3.806, 6.028, 14.518], [0.796, 0.863, 16.831], [0.452, 4.998, 15.753], [8.911, 7.911, 17.899], [3.153, 4.437, 14.084], [7.767, 6.564, 18.211], [1.381, 4.043, 14.446], [5.599, 0.92, 14.922], [0.332, 8.479, 13.243], [4.342, 10.139, 16.254]]}, "structure_after_r2SCAN": {"cell_angstrom": [10.5, 10.5, 29.0], "elements": "Si Si O O Si O Si O Si Si O O O O O O Si O O Si O O Si O O O O O Si O O O O Si O O Si Si O O Si O Si Si O O Si Si O O O O O O Si O O O O O O O Si O O Si O Si Si O O Si O O O O O O Hf O Hf O O O Hf O O O O O O O Hf O O Hf O O O Hf O Hf Hf Hf Hf O Hf O Hf Hf O Hf O O O O O Hf O O Hf Hf O O Hf Hf O O O O O O O O O Hf Hf O O O Hf O Hf Hf O Zr O O O Al O O O Al O O O Al O Al Al O O Al Zr", "tags": "010100001110000111011110010011111110011000011100010101100011100111101110222111122111211111221222111121221221211221212112212121111211122211211112111111111111111111111", "positions_angstrom": [[4.026, 0.804, 6.128], [7.737, 7.712, 13.883], [7.85, 9.579, 5.282], [7.658, 6.516, 9.905], [6.425, 9.243, 6.04], [7.815, 1.216, 8.496], [9.622, 6.257, 5.957], [5.628, 2.714, 8.775], [3.501, 10.328, 12.815], [2.622, 3.857, 11.442], [9.722, 6.227, 11.57], [0.784, 2.546, 5.437], [5.471, 4.987, 5.488], [0.204, 5.222, 5.257], [9.85, 6.064, 7.576], [5.312, 7.736, 9.251], [6.63, 1.7, 9.544], [2.496, 9.728, 9.351], [6.724, 6.075, 7.549], [6.265, 6.438, 9.074], [1.383, 4.508, 17.392], [3.347, 3.716, 10.006], [0.119, 0.054, 15.606], [9.876, 7.841, 5.61], [8.093, 5.905, 5.448], [2.031, 0.16, 12.137], [2.8, 4.302, 5.376], [1.184, 4.244, 7.45], [8.086, 6.207, 11.422], [5.712, 0.411, 9.905], [10.353, 4.439, 9.746], [1.936, 1.628, 9.635], [7.49, 4.8, 11.982], [4.645, 3.978, 9.077], [5.474, 5.183, 9.724], [3.598, 0.368, 7.661], [8.024, 10.09, 8.405], [0.456, 5.622, 10.744], [4.243, 9.347, 11.765], [4.524, 2.376, 5.972], [1.084, 0.961, 5.74], [5.212, 10.276, 5.656], [9.383, 9.387, 5.852], [9.215, 10.188, 11.245], [4.295, 3.154, 14.893], [3.746, 3.996, 12.542], [1.238, 4.073, 5.838], [2.177, 0.593, 8.45], [4.113, 4.438, 7.629], [6.594, 2.537, 13.352], [6.049, 7.687, 5.641], [1.898, 7.604, 13.209], [2.629, 0.649, 5.259], [8.405, 9.638, 9.92], [7.671, 3.21, 12.203], [6.734, 9.429, 7.642], [9.28, 9.691, 7.457], [1.032, 0.646, 7.328], [7.308, 2.474, 10.806], [1.66, 5.151, 11.665], [1.156, 6.399, 9.444], [10.432, 10.447, 5.159], [4.257, 4.004, 6.071], [9.096, 2.987, 12.929], [7.508, 7.411, 12.318], [1.325, 1.231, 11.114], [10.069, 9.032, 11.923], [0.467, 5.274, 8.47], [5.094, 2.073, 13.986], [8.176, 0.344, 12.303], [1.556, 2.661, 11.847], [6.55, 6.152, 5.955], [5.602, 9.675, 23.064], [8.068, 8.256, 21.721], [3.052, 9.798, 23.177], [6.288, 9.43, 16.873], [4.362, 9.839, 18.444], [0.312, 1.179, 21.111], [3.259, 3.199, 17.774], [10.575, 9.826, 23.22], [9.904, 1.252, 22.867], [9.492, 10.215, 18.892], [1.119, 8.199, 17.482], [9.391, 7.625, 14.146], [9.671, 4.589, 22.734], [10.178, 1.066, 14.408], [9.697, 2.577, 18.507], [0.277, 8.086, 21.135], [1.686, 2.8, 19.285], [0.322, 4.539, 21.024], [3.164, 6.456, 23.104], [8.092, 4.404, 21.55], [5.227, 1.118, 19.071], [0.667, 2.915, 23.013], [8.537, 6.282, 23.195], [6.824, 9.86, 21.494], [1.455, 6.481, 15.64], [9.324, 9.715, 16.225], [5.523, 4.962, 21.158], [2.543, 6.6, 17.604], [5.632, 1.2, 21.258], [5.506, 8.108, 18.882], [4.307, 8.138, 22.615], [1.997, 2.911, 21.488], [4.427, 9.408, 9.836], [2.82, 8.165, 21.201], [1.708, 9.862, 21.57], [8.091, 1.344, 16.09], [4.359, 0.952, 22.868], [7.855, -0.082, 17.625], [1.069, 6.363, 19.299], [9.729, 7.931, 22.772], [0.477, 6.341, 23.076], [5.406, 8.362, 20.922], [2.897, 4.703, 21.26], [9.61, 5.856, 16.302], [5.884, 1.642, 23.875], [10.585, 4.399, 18.996], [6.772, 9.958, 19.432], [8.754, 2.861, 23.576], [7.033, 6.23, 21.677], [0.513, 1.072, 18.834], [8.143, 0.772, 22.146], [4.358, 2.892, 19.295], [4.426, 4.839, 22.769], [5.557, 5.699, 15.888], [8.688, 4.859, 18.48], [3.988, 1.429, 17.17], [3.631, 7.941, 16.234], [3.583, 2.916, 22.938], [6.929, 1.72, 18.223], [7.157, 6.899, 19.738], [3.91, 5.0, 17.146], [5.655, 6.668, 23.051], [2.837, 1.047, 21.346], [1.79, 6.366, 21.506], [7.689, 0.609, 14.181], [1.448, 9.881, 19.54], [6.115, 4.194, 23.555], [6.693, 4.16, 16.285], [10.157, 7.685, 16.092], [7.32, 9.22, 14.276], [10.564, 8.405, 19.102], [6.944, 2.709, 22.636], [3.531, 9.746, 14.34], [8.191, 3.169, 17.036], [4.237, 1.307, 12.848], [6.306, 6.729, 17.432], [6.869, 6.668, 14.741], [10.364, 2.829, 14.132], [3.84, 7.109, 18.922], [9.767, 3.448, 15.693], [10.291, 0.856, 10.835], [2.798, 7.348, 14.657], [0.789, 9.259, 14.869], [3.862, 5.88, 14.572], [0.889, 0.773, 16.851], [0.494, 4.847, 15.812], [8.999, 7.768, 17.938], [3.166, 4.31, 14.128], [7.873, 6.399, 18.227], [1.392, 3.915, 14.475], [5.69, 0.851, 14.925], [0.395, 8.406, 13.264], [4.452, 10.006, 16.259]]}, "run_times": ["melt and quench of 2 cells with the learned potential PET-MAD, 64 runs (165 atoms): 2,112 to 6,407 s each on 4 vCPUs (AMD EPYC, Intel Xeon).", "r²SCAN relaxation, 128 runs (165 atoms): 99 to 1,020 s each on 16 vCPUs (AMD EPYC, Intel Xeon).", "HSE06 single point, 3 runs (165 atoms): 383 to 416 s each on 16 vCPUs (AMD EPYC)."]}